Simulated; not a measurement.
{"material": "amorphous SiO₂/largely crystalline HfO₂ with an oxide layer of P, at 3.6×10¹⁴ cations/cm²", "family": "thinner and thicker dipole layers between amorphous silica and largely crystalline hafnia", "design": {"dopant": "P", "codopant": null, "share": 50, "cations": 4}, "added_cations_1e14_per_cm2": {"P": 3.63}, "method": "Learned potentials made this structure. NEP89 quenched the two films, and PET-MAD relaxed them, and then, with every mass set to 25 u, melted the middle of the stack at 5000 K, held it at 3200 K for 4.5 ps, cooled it to 1400 K in 9 ps and then to 100 K, and relaxed it. r²SCAN at 500 eV (PAW, Γ point, dipole correction) then relaxed it for up to 12 steps, towards 0.12 eV/Å. Atoms tagged 0 stayed where the potentials put them, and those tagged 2 moved as one body. The undoped stacks' and crystalline oxides' values were calculated beforehand in the DFT code, with the same PAW files. A threshold shift is the vacuum step of a blank, which is the same stack with a layer of HfO₂, less this stack's. In trials with P alone, at eight cations a cell, no chain of bonds joined the silica to the hafnia in 3 of 16 cells. The shift of such a cell is that of two separate faces with the oxide between them, and not of a bonded gate stack. The blank's layer has as many cations as this one. What HSE06 adds to the blank is taken from a blank with eight. No cell was tested for whether bonds still join the silica to the hafnia.", "check_against_measurements": "At this dose the method failed its check. With La, Al and Y, mean shifts from the blank were 0.165 V off, where predicting no shift gives 0.166, though the three came out in the measured order. From the stack with no layer, which wasn't the check's zero, they were 0.05 V off. The measured values were interpolated or scaled from other doses, and the other elements and quantities are unchecked at this one. No measured shift was compared for P.", "limits": "There is no silicon channel, gate metal or fixed charge, and the layer was put at the interface by hand. The potentials have no explicit long-range electrostatics. PET-MAD's energies favour large dipoles more than r²SCAN's do, so it probably exaggerates differences between layers. The slab's free faces can set its gap. The melt's height is fixed by an assumed volume for each oxide, which the added thickness mostly repeats.", "note": "This is one small glass. Its step scatters from glass to glass by 0.6 to 1.2 V, depending on the layer, so only the mean of many is a prediction. A state's shares are as the DFT code divides it among the atoms, and another division would give other shares.", "zero_of_the_shifts": "The blank only adds HfO₂ to HfO₂, which should shift nothing, yet its vacuum step lies 0.21 ± 0.05 V from that of the stack with no layer, for an unknown cause. So the zero of these shifts is unsure by about that much, and those from the blank were mostly more negative than the measured ones.", "threshold_shift_of_all_cells_V": {"mean": -0.43, "standard_error": 0.091, "cells": 123, "mean_from_the_stack_with_no_layer": -0.207}, "r2SCAN": {"vacuum_step_hafnia_less_silica_eV": -0.443, "slab_gap_eV": 4.167, "highest_filled_state_shares": {"Si": 0.0, "O": 0.95, "Hf": 0.05, "P": 0.0}, "lowest_empty_state_shares": {"Si": 0.0, "O": 0.39, "Hf": 0.6, "P": 0.01}, "threshold_shift_V": -0.718, "largest_force_left_eV_per_angstrom": 0.064, "dopants": {"P": {"effective_coordination_number": 3.83, "oxygen_bond_angstrom": 1.531, "share_of_its_oxygens_on_Si": 0.27, "share_of_its_oxygens_on_Hf": 0.67}}, "Si_O_Si_bridges": 45, "oxygens_on_one_Si": 6, "O_O_bonds": 0}, "structure_from_the_learned_potentials": {"cell_angstrom": [10.5, 10.5, 29.0], "elements": "Si Si O O Si O O Si O Si Si Si O O O O Si Si O O O O Si O O O O O Si O Si O O O O O Si O Si O Si O O O O O O O O O Si O Si Si Si Si O Si O O O O O Si Si O O O O O O Si O Hf O Hf O O O O O O O O O Hf O Hf Hf O O O O O O Hf Hf O Hf Hf O O O O O O Hf Hf O Hf Hf Hf O O Hf O Hf O O Hf O Hf O O Hf Hf O Hf O O O O O O Hf O O O O Hf O Hf O O P P P O O O P O O O O O O O", "tags": "01100001000110100010110101011010010101101011100000010111000111101101010122212111112121121221121211112112222111212221222222221211222111221122111111111111111111", "positions_angstrom": [[4.136, 7.156, 6.626], [7.625, 0.507, 11.857], [7.931, 1.934, 11.147], [8.192, 3.64, 8.944], [0.783, 10.255, 6.278], [3.46, 0.611, 9.31], [5.888, 6.121, 8.845], [3.967, 6.548, 11.917], [10.328, 5.417, 8.223], [1.398, 2.364, 6.772], [1.23, 7.497, 6.197], [4.817, 0.015, 12.343], [8.511, 9.668, 11.446], [1.045, 3.868, 6.348], [2.844, 2.675, 10.63], [9.166, 0.664, 9.143], [3.33, 0.616, 7.703], [4.938, 7.411, 9.242], [5.053, 6.669, 13.179], [4.761, 0.127, 7.164], [3.855, 3.738, 13.635], [8.498, 7.036, 12.119], [5.347, 4.935, 7.823], [4.704, 1.26, 13.35], [4.253, 4.158, 8.732], [5.294, 9.113, 13.048], [7.31, 9.97, 7.379], [1.31, 6.505, 10.195], [9.255, 8.229, 11.253], [4.71, 5.647, 6.507], [8.618, 3.247, 10.478], [0.608, 2.029, 8.153], [0.932, 1.259, 5.643], [1.084, 0.678, 10.434], [3.703, 7.352, 8.185], [3.741, 5.155, 11.161], [5.804, 9.42, 7.447], [5.217, 3.143, 11.388], [9.118, 5.564, 12.506], [8.168, 1.87, 6.998], [0.013, 1.509, 9.546], [9.794, 10.191, 6.874], [7.721, 0.745, 13.482], [6.09, 0.225, 11.375], [2.546, 7.041, 12.486], [0.265, 6.257, 5.754], [1.03, 7.616, 7.827], [5.348, 8.243, 6.379], [2.071, 10.156, 7.296], [5.714, 8.797, 8.951], [7.937, 3.423, 7.371], [10.176, 2.825, 10.413], [8.584, 0.428, 7.621], [2.654, 1.038, 10.602], [4.046, 3.768, 10.382], [1.115, 6.892, 11.766], [6.418, 3.913, 7.194], [10.377, 4.962, 6.661], [2.784, 7.264, 5.769], [3.334, 0.039, 11.694], [0.27, 8.28, 11.882], [8.47, 4.515, 11.463], [6.399, 2.978, 13.865], [0.256, 6.779, 8.992], [5.031, 2.831, 13.016], [4.532, 7.538, 10.785], [2.973, 2.084, 7.073], [9.512, 7.637, 9.713], [0.846, 8.879, 5.427], [0.234, 5.693, 12.418], [8.918, 4.305, 6.416], [7.236, 1.806, 14.665], [3.501, 0.366, 23.509], [10.121, 7.363, 22.046], [5.987, 2.114, 21.745], [5.642, 4.537, 18.131], [5.984, 5.613, 21.753], [4.672, 7.397, 19.961], [9.07, 2.468, 17.824], [7.254, 4.291, 19.188], [6.893, 7.725, 14.571], [10.44, 9.518, 18.037], [0.736, 9.112, 21.753], [5.035, 3.829, 16.365], [0.733, 5.614, 21.759], [4.035, 7.297, 16.873], [10.044, 0.506, 19.81], [2.208, 2.114, 23.137], [6.035, 0.287, 17.799], [8.749, 3.862, 23.514], [8.71, 2.119, 21.55], [4.772, 9.191, 17.776], [7.458, 0.484, 19.266], [3.463, 2.121, 21.553], [7.517, 8.877, 17.747], [10.12, 3.864, 22.042], [3.799, 2.101, 19.422], [1.992, 7.275, 19.853], [0.271, 3.519, 18.075], [8.135, 2.593, 19.488], [5.986, 9.113, 21.75], [10.17, 4.313, 16.116], [1.956, 10.433, 19.451], [3.461, 9.112, 21.557], [3.499, 3.863, 23.512], [8.707, 5.613, 21.557], [2.207, 5.612, 23.142], [3.502, 8.851, 19.451], [3.429, 1.251, 17.509], [8.652, 9.292, 19.334], [2.206, 9.112, 23.141], [3.406, 4.229, 15.487], [8.749, 0.366, 23.504], [8.748, 7.363, 23.516], [7.456, 9.112, 23.138], [2.399, 8.167, 17.618], [10.124, 0.364, 22.037], [6.308, 3.862, 23.563], [3.458, 5.613, 21.556], [7.458, 2.114, 23.134], [3.498, 7.363, 23.51], [4.874, 0.364, 22.039], [6.31, 0.365, 23.563], [1.058, 3.862, 23.569], [0.573, 7.349, 18.245], [7.456, 5.612, 23.14], [5.974, 6.498, 17.333], [2.665, 5.346, 19.635], [1.061, 0.364, 23.564], [1.058, 7.366, 23.573], [6.308, 7.364, 23.566], [2.11, 3.29, 19.175], [0.965, 5.417, 18.327], [4.592, 0.252, 19.881], [4.87, 3.863, 22.038], [8.71, 9.11, 21.555], [4.506, 3.991, 19.885], [9.536, 7.152, 16.925], [0.736, 2.115, 21.75], [4.87, 7.361, 22.04], [5.648, 2.233, 18.45], [7.646, 7.208, 16.497], [9.764, 7.655, 19.781], [9.928, 3.63, 19.892], [0.647, 0.165, 18.774], [8.834, 4.286, 15.42], [5.476, 7.936, 14.028], [0.892, 1.316, 17.712], [7.754, 5.052, 16.182], [8.859, 5.037, 14.025], [2.21, 1.399, 16.605], [3.742, 5.551, 18.016], [8.495, 2.791, 15.129], [6.655, 0.981, 15.946], [4.561, 8.259, 15.166], [1.998, 2.929, 16.34], [2.011, 0.467, 15.511], [3.127, 6.11, 15.524]]}, "structure_after_r2SCAN": {"cell_angstrom": [10.5, 10.5, 29.0], "elements": "Si Si O O Si O O Si O Si Si Si O O O O Si Si O O O O Si O O O O O Si O Si O O O O O Si O Si O Si O O O O O O O O O Si O Si Si Si Si O Si O O O O O Si Si O O O O O O Si O Hf O Hf O O O O O O O O O Hf O Hf Hf O O O O O O Hf Hf O Hf Hf O O O O O O Hf Hf O Hf Hf Hf O O Hf O Hf O O Hf O Hf O O Hf Hf O Hf O O O O O O Hf O O O O Hf O Hf O O P P P O O O P O O O O O O O", "tags": "01100001000110100010110101011010010101101011100000010111000111101101010122212111112121121221121211112112222111212221222222221211222111221122111111111111111111", "positions_angstrom": [[4.136, 7.156, 6.626], [7.523, 0.535, 11.789], [7.872, 1.958, 11.101], [8.192, 3.64, 8.944], [0.783, 10.255, 6.278], [3.46, 0.611, 9.31], [5.888, 6.121, 8.845], [3.852, 6.539, 11.86], [10.328, 5.417, 8.223], [1.398, 2.364, 6.772], [1.23, 7.497, 6.197], [4.748, 0.03, 12.264], [8.418, 9.704, 11.373], [1.045, 3.868, 6.348], [2.751, 2.674, 10.562], [9.166, 0.664, 9.143], [3.33, 0.616, 7.703], [4.938, 7.411, 9.242], [4.95, 6.648, 13.102], [4.761, 0.127, 7.164], [3.606, 3.7, 13.478], [8.382, 7.087, 11.993], [5.347, 4.935, 7.823], [4.627, 1.251, 13.298], [4.253, 4.158, 8.732], [5.239, 9.1, 12.882], [7.31, 9.97, 7.379], [1.244, 6.492, 10.227], [9.18, 8.277, 11.176], [4.71, 5.647, 6.507], [8.599, 3.254, 10.471], [0.608, 2.029, 8.153], [0.932, 1.259, 5.643], [1.045, 0.642, 10.398], [3.703, 7.352, 8.185], [3.628, 5.154, 11.102], [5.804, 9.42, 7.447], [5.116, 3.132, 11.341], [8.982, 5.634, 12.447], [8.168, 1.87, 6.998], [-0.004, 1.517, 9.543], [9.794, 10.191, 6.874], [7.552, 0.777, 13.408], [5.994, 0.28, 11.267], [2.458, 7.069, 12.452], [0.265, 6.257, 5.754], [1.03, 7.616, 7.827], [5.348, 8.243, 6.379], [2.071, 10.156, 7.296], [5.714, 8.797, 8.951], [7.937, 3.423, 7.371], [10.157, 2.819, 10.425], [8.584, 0.428, 7.621], [2.6, 1.033, 10.572], [3.964, 3.763, 10.348], [1.008, 6.926, 11.785], [6.418, 3.913, 7.194], [10.377, 4.962, 6.661], [2.784, 7.264, 5.769], [3.249, 0.032, 11.666], [0.173, 8.319, 11.85], [8.43, 4.551, 11.395], [6.214, 3.056, 13.792], [0.256, 6.779, 8.992], [4.858, 2.842, 12.961], [4.457, 7.533, 10.752], [2.973, 2.084, 7.073], [9.502, 7.677, 9.647], [0.846, 8.879, 5.427], [0.104, 5.757, 12.462], [8.918, 4.305, 6.416], [7.042, 1.858, 14.562], [3.061, 0.471, 23.263], [9.681, 7.468, 21.8], [5.547, 2.219, 21.5], [5.236, 4.599, 17.902], [5.545, 5.718, 21.507], [4.233, 7.468, 19.69], [8.665, 2.596, 17.585], [6.826, 4.362, 18.987], [6.768, 7.753, 14.422], [10.031, 9.605, 17.791], [0.296, 9.217, 21.507], [4.651, 3.883, 16.129], [0.293, 5.719, 21.513], [3.679, 7.365, 16.649], [9.63, 0.626, 19.546], [1.768, 2.22, 22.892], [5.622, 0.372, 17.609], [8.31, 3.968, 23.268], [8.27, 2.224, 21.304], [4.378, 9.268, 17.548], [7.053, 0.57, 19.034], [3.023, 2.226, 21.308], [7.122, 8.901, 17.555], [9.681, 3.969, 21.797], [3.371, 2.191, 19.176], [1.585, 7.388, 19.622], [-0.116, 3.619, 17.879], [7.731, 2.679, 19.247], [5.546, 9.218, 21.504], [9.885, 4.451, 15.956], [1.535, 10.536, 19.188], [3.022, 9.217, 21.311], [3.059, 3.968, 23.266], [8.268, 5.718, 21.311], [1.767, 5.717, 22.896], [3.088, 8.948, 19.201], [2.998, 1.324, 17.259], [8.245, 9.37, 19.114], [1.767, 9.217, 22.895], [3.04, 4.32, 15.268], [8.31, 0.471, 23.258], [8.308, 7.468, 23.27], [7.016, 9.217, 22.892], [2.021, 8.231, 17.365], [9.684, 0.469, 21.791], [5.868, 3.967, 23.317], [3.018, 5.718, 21.31], [7.018, 2.22, 22.888], [3.058, 7.468, 23.265], [4.434, 0.469, 21.793], [5.871, 0.47, 23.318], [0.618, 3.967, 23.324], [0.199, 7.45, 18.026], [7.016, 5.717, 22.895], [5.594, 6.532, 17.121], [2.277, 5.459, 19.39], [0.621, 0.47, 23.318], [0.618, 7.471, 23.327], [5.868, 7.469, 23.32], [1.705, 3.377, 18.94], [0.562, 5.515, 18.154], [4.175, 0.346, 19.624], [4.43, 3.968, 21.792], [8.27, 9.215, 21.309], [4.079, 4.088, 19.642], [9.197, 7.181, 16.7], [0.296, 2.22, 21.504], [4.431, 7.466, 21.794], [5.214, 2.318, 18.203], [7.314, 7.229, 16.356], [9.356, 7.754, 19.544], [9.503, 3.728, 19.665], [0.225, 0.267, 18.512], [8.54, 4.353, 15.289], [5.353, 7.949, 13.892], [0.467, 1.406, 17.444], [7.415, 5.038, 16.053], [8.559, 5.15, 13.926], [1.796, 1.495, 16.338], [3.319, 5.604, 17.731], [8.322, 2.845, 14.955], [6.403, 1.059, 15.817], [4.421, 8.316, 14.998], [1.613, 3.023, 16.086], [1.595, 0.582, 15.228], [2.848, 6.214, 15.229]]}, "run_times": ["melt and quench of 2 cells with the learned potential PET-MAD, 64 runs (158 atoms): 2,179 to 6,415 s each on 4 vCPUs (AMD EPYC, Intel Xeon).", "r²SCAN relaxation, 128 runs (158 atoms): 103 to 735 s each on 16 vCPUs (AMD EPYC, Intel Xeon).", "HSE06 single point, 4 runs (158 atoms): 361 to 470 s each on 16 vCPUs (AMD EPYC)."]}